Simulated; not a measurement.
{"formula": "BaNd2Sc2O7", "space_group": "P4_2/mnm", "property": "effective masses", "method": {"name": "r²SCAN without spin–orbit coupling or phonons, as the bare bands' conductivity masses, averaged over each edge's carriers at 300 K", "program": "Our DFT code and BoltzTraP2 26.3.1"}, "notes": ["A carrier's mass is the harmonic mean over directions.", "The distance to the next band is the least at one k-point, among the states within 0.1 eV of the edge.", "Real 4f levels, which are left out, can lie within the gap, and then take the place of a band edge.", "Coordinates of k are in the reciprocal axes of the conventional cell.", "The remaining notes are on the crystal's structure and ground state.", "Nd is calculated as trivalent, with its 4f electrons held in the core, so their moment and levels are left out. Its PAW file is pslibrary's, regenerated with an added f projector that was set by agreement with VASP.", "The gap in r²SCAN is usually too narrow, but the 4f levels that are left out, above all Pr's and Tb's, can really lie inside a wide gap, and make the real one narrower still."], "caution": "Some of these results are doubtful; see the notes after them.", "values": {"electron_mass_mₑ": 0.83, "electron_masses_by_direction_mₑ": {"in the ab plane": 0.56, "along c": 16}, "electron_density_of_states_mass_mₑ": 1.3, "effective_density_of_conduction_states_at_300_K_per_cm3": 3.5e+19, "conduction_bottom_at": "Γ", "distance_to_the_next_conduction_band_eV": 0.0, "hole_mass_mₑ": 5.5, "hole_masses_by_direction_mₑ": {"in the ab plane": 6.4, "along c": 4.3}, "hole_density_of_states_mass_mₑ": 8.9, "effective_density_of_valence_states_at_300_K_per_cm3": 6.7e+20, "valence_top_at": "near k = (0.26, 0.26, 0)", "distance_to_the_next_valence_band_eV": 0.0}, "structure": {"cell": {"a": 5.803, "c": 20.348}, "sites": [["Ba", "4f", 0.2401, 0.2401, 0], ["Nd", "8j", 0.2256, 0.2256, 0.184], ["Sc", "8j", 0.2428, 0.2428, 0.3986], ["O", "4e", 0, 0, 0.0941], ["O", "4e", 0, 0, 0.3715], ["O", "4g", 0.2842, 0.7158, 0], ["O", "8h", 0, 0.5, 0.1131], ["O", "8j", 0.3123, 0.3123, 0.2908]], "relaxed_in": "r²SCAN", "starting_structure": "a calculated one from the Materials Project"}, "ground_state": {"method": "r²SCAN", "program": "our DFT code", "energy_above_hull_meV_per_atom": 0, "magnetic_order_without_4f_moments": "none"}, "notes_on_the_results": {"on_the_method": {"known_error": "We have no test on bands as narrow as its holes', whose masses depend strongly on the functional, and whose real carriers often hop as small polarons."}}, "run_times": {"this_property": ["Our DFT code, r²SCAN single point with band energies, 6 runs (48 atoms, 16 k-points): from 17 s (bands at 16 k-points) to 3.0 min (bands at 320 k-points) on 16 vCPUs (AMD EPYC), summing to 8.5 min.", "BoltzTraP2, band interpolation and Boltzmann transport (48 atoms, 19 bands, 307 irreducible k-points): 8 s on 4 vCPUs (AMD EPYC).", "Together these used 2.3 vCPU-hours."]}}